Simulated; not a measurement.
{"formula": "Hf5Ge3", "space_group": "P6_3/mcm", "property": "dilute substitutional solute", "of": {"solute": "La"}, "method": {"name": "r²SCAN supercell, relaxed in a fixed cell and corrected for its strain", "program": "dft", "known_error": "In pure non-magnetic metals, plain r²SCAN missed 22 measured heats of solution by 0.13 eV on average and up to 0.5, 32 changes of volume by 0.6 Å³ and up to 3.8, with transition metals' the worst, and 18 bindings with a vacancy by 0.07 eV and up to 0.2, and all three heats at saturation were 0.3 to 0.7 eV too high; no compound was checked."}, "notes": ["One atom of La took the place of one of Hf or Ge in a supercell of 48 atoms that repeats every 9.7 Å, and the atoms were relaxed in the fixed cell. Each of three unlike sites was calculated.", "An element's sites are numbered in the order in which the structure lists them.", "The values leave out spin–orbit coupling."], "values": {"replaces": "Hf", "site": ["Hf", "6g", 0.2525, 0, 0.25], "heat_of_solution_from_its_element_eV": 0.52, "chemical_potential_of_the_replaced_atom_for_that_heat_from_its_element_eV": -0.51, "heat_of_solution_at_saturation_eV": 1.38, "change_of_volume_Å3_per_solute_atom": 13.9}, "structure": {"cell": {"a": 7.96, "c": 5.53}, "sites": [["Hf", "4d", "1/3", "2/3", 0], ["Hf", "6g", 0.2525, 0, 0.25], ["Ge", "6g", 0.6109, 0, 0.25]], "relaxed_in": "r²SCAN", "starting_structure": "a calculated one from the Materials Project"}, "ground_state": {"method": "r²SCAN", "program": "dft", "energy_above_hull_meV_per_atom": 8, "magnetic_order": "none"}, "notes_on_the_results": {"notes": ["Its heat of solution on Hf2 is 0.52 eV, counted from double hcp La (space group P6_3/mmc). That is for the growth of the host that favours the solute most, with a chemical potential, counted from the element at 0 K, of −0.51 eV for Hf, in equilibrium with solid Hf₃Ge₂ from the Materials Project and solid Hf₂Ge from the Materials Project. The heat would be 1.80 eV on Hf1 and 4.43 eV on Ge, in the growth that favours each. At saturation the heat on Hf2 is 1.38 eV, with chemical potentials, counted from the elements at 0 K, of −0.86 eV for La and −0.51 eV for Hf, in equilibrium with solid Hf₃Ge₂ from the Materials Project, solid Hf₂Ge from the Materials Project and solid La₄Ge₃ (structure by analogy). That heat depends on how stable solid La₄Ge₃ really is, for which only a predicted structure was used. The higher the heat at saturation, the less dissolves.", "With the La on Hf2, relaxing moves the nearest atoms: 5 Ge by 0.03 to 0.15 Å outwards. The La ends 0.19 Å off the site, and as nearest neighbours has 5 Ge at 2.85 to 3.12 Å and 2 Hf at 3.39 Å. By the cell's stress and the host's bulk modulus, each atom of La would swell the crystal by 13.9 Å³, or 73% of a mean atom's volume. For the fixed cell's strain, 0.06 eV has been taken off its energy there. For a large misfit, larger cells changed the heats by up to 0.2 eV in our three tests, and may change them by more. This state has no moments, and no run started with one on the solute.", "On Hf1 the La would change the volume by +13.9 Å³, and has 2 Hf at 2.78 Å and 6 Ge at 2.93 Å. On Ge it would change the volume by +14.0 Å³, and has 9 Hf at 2.82 to 3.27 Å and 2 Ge at 3.06 Å.", "No site between the atoms was calculated. Each cell was relaxed again after the La had been pushed 0.3 Å off its place, so that no symmetry could hold it. That gained no more than 0.02 eV. A lower form may still have been missed. Zero-point motion and the entropy of vibrations are left out."]}, "run_times": {"this_property": ["Choice of a supercell: 2 s on 16 vCPUs (AMD EPYC).", "r²SCAN single point (16 atoms, 588 k-points): 23 s on 16 vCPUs (AMD EPYC).", "r²SCAN single point, 5 runs: from 24 s (16 atoms, 588 k-points) to 5.1 min (48 atoms, 196 k-points) on 16 vCPUs (AMD EPYC), summing to 13 min.", "r²SCAN relaxation in a fixed cell, 9 runs (48 atoms, 3×3×3 k-mesh): from 53 s (4 steps) to 2.9 min (7 steps) on 16 vCPUs (AMD EPYC), summing to 16 min.", "Together these used 7.7 vCPU-hours.", "Its runs, timed or not, include those on the perfect crystal, but not any shared ones behind its elements' energies and its competing phases."]}}